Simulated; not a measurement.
{"formula": "DyAsTe", "space_group": "Pnma", "property": "surface energy and band edges", "of": {"face": "(1 0 1)", "termination": "DyTe, with Te at 0.99 Å beneath it as cut"}, "method": {"name": "r²SCAN on a slab, with HSE06 for the band edges that are marked so", "program": "our DFT code", "known_error": "In our tests on ten faces, ionisation energies were on average 0.4 eV off in HSE06 and 0.8 in r²SCAN, and up to 1.1 and 1.7 too low (MgO), and seven faces' affinities 0.3 and 0.4 eV off on average, and up to 0.9 and 1.2; the surface energy is untested."}, "notes": ["The cut breaks 11.9 Dy–Te (3.13 to 3.24 Å) and 4.0 Dy–As (3.17 Å) bonds per nm², for the two new faces together.", "The band edges leave out the 4f levels of Dy, which may really lie in the gap and set the ionisation energy or the affinity.", "The slab is bare and stoichiometric. A learned potential (PET-OMat) chose its cut and starting positions, from which r²SCAN relaxed it, with its middle held. A reconstruction may have been missed.", "The values leave out spin–orbit coupling.", "The remaining notes are on the crystal's structure and ground state.", "Dy is calculated as trivalent, with its 4f electrons held in the core, so their moment and levels are left out. Its PAW file is pslibrary's, regenerated with an added f projector that was set by agreement with VASP.", "The ground state's values with spin–orbit coupling are our DFT code's without it, plus the changes that VASP finds in r²SCAN, since our DFT code can't add it with our PAW files that hold 4f electrons in the core."], "caution": "The crystal's structure or ground state is in some doubt; see the notes after the results.", "values": {"surface_energy_J_per_m2": 0.68, "ionisation_energy_eV": 4.21, "electron_affinity_eV": 3.88, "ionisation_energy_hse06_eV": 4.31, "electron_affinity_hse06_eV": 3.78, "gap_at_face_eV": 0.34, "tensile_surface_stress_averaged_over_directions_N_per_m": 0.7, "outer_atoms_move_out_from_slab_middle_A": {"Dy": -0.37, "Te": 0.13}}, "structure": {"cell": {"a": 7.534, "b": 4.049, "c": 9.917}, "sites": [["Dy", "4c", 0.2314, 0.25, 0.1583], ["As", "4c", 0.0958, 0.25, 0.4607], ["Te", "4c", 0.0846, 0.25, 0.8511]], "relaxed_in": "r²SCAN", "starting_structure": "a measured one from the Crystallography Open Database", "slab": {"atoms": 36, "thickness_A": 18.0, "surface_cell": {"a": 4.05, "b": 12.45, "gamma": 90.0}}}, "ground_state": {"method": "r²SCAN", "program": "our DFT code", "energy_above_hull_meV_per_atom": 0, "magnetic_order_without_4f_moments": "none"}, "notes_on_the_results": {"notes": ["The remaining notes are on the crystal's structure and ground state.", "The ground state's band edges weren't searched for again with spin–orbit coupling, so its gap with that may be too wide.", "Without spin–orbit coupling, a narrow gap in r²SCAN of a compound of Sb, Te, Hg or Tl can be too wide as well as too narrow."]}, "run_times": {"this_property": ["The learned potential PET-OMat, first guess at the structure, which DFT may not use (12 atoms): 8 s on 4 vCPUs (Intel Xeon).", "The learned potential PET-OMat, screening and relaxations of candidate slabs, 3 runs (at most 128 atoms): from 46 s (1 face) to 3.9 min (14 faces) on 16 vCPUs (AMD EPYC), summing to 7.2 min.", "Our DFT code, r²SCAN relaxation in a fixed cell, 7 runs (cell with vacuum): from 21 s (24 atoms, 12 k-points, 5 steps) to 21 min (120 atoms, 10 k-points, 12 steps) on 16 vCPUs (AMD EPYC), summing to 33 min.", "Our DFT code, r²SCAN single point, 13 runs: from 14 s (24 atoms, 21 k-points, cell with vacuum) to 20 min (120 atoms, 21 k-points, cell with vacuum) on 16 vCPUs (AMD EPYC), summing to 55 min.", "Our DFT code, r²SCAN single point, 6 runs: from 17 s (12 atoms, 126 k-points) to 68 s (24 atoms, 28 k-points, cell with vacuum) on 4 vCPUs (AMD EPYC), summing to 2.9 min.", "Our DFT code, r²SCAN single point with band energies, 2 runs (36 atoms, cell with vacuum): 47 s (21 k-points, bands at 21 k-points) and 70 s (28 k-points, bands at 26 k-points) on 16 vCPUs (AMD EPYC).", "Our DFT code, r²SCAN single point with band energies (12 atoms, 72 k-points, bands at 1 k-point): 12 s on 4 vCPUs (AMD EPYC).", "Our DFT code, HSE06 single point with band energies (12 atoms, 72 k-points, bands at 4 k-points): 6.0 min on 16 vCPUs (AMD EPYC).", "Our DFT code, HSE06 single point, 2 runs (24 atoms, cell with vacuum): 9.4 min (12 k-points) and 11 min (8 k-points) on 16 vCPUs (AMD EPYC).", "Our DFT code, HSE06 single point (72 atoms, 6 k-points, cell with vacuum): 2.9 h on 32 vCPUs (Intel Xeon).", "Together these used 125 vCPU-hours.", "These runs were for 5 cuts of its faces together."]}}